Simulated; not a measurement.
{"formula": "NaPb2LaS4", "space_group": "I4/mmm", "property": "band gap", "method": {"name": "HSE06, without phonons or spin–orbit coupling, but for the values that name the coupling", "program": "dft", "known_error": "In our tests on 56 compounds of Tl, Pb or Bi, HSE06 without spin–orbit coupling missed the measured gap by 0.5 eV on average, and was usually too wide."}, "notes": ["The change that spin–orbit coupling makes to the gap is from HSE06 made self-consistent with it.", "The gap with the coupling is the one to compare with measurement.", "In our tests on 16 gaps under 4 eV, HSE06 with the coupling was 0.2 eV narrower than measured on average, and it can be 1 eV narrower in an ionic crystal.", "Coordinates of k are in the reciprocal axes of the conventional cell."], "values": {"band_gap_eV": 1.37, "gap_type": "direct", "valence_top_at": "zone-boundary point k = (0.5, 0.5, 0)", "conduction_bottom_at": "zone-boundary point k = (0.5, 0.5, 0)", "least_direct_gap_eV": 1.37, "band_gap_with_spin_orbit_eV": 0.64, "least_direct_gap_with_spin_orbit_eV": 0.64}, "structure": {"cell": {"a": 5.87, "c": 11.856}, "sites": [["Na", "2a", 0, 0, 0], ["Pb", "4d", 0, 0.5, 0.25], ["La", "2b", 0, 0, 0.5], ["S", "4c", 0, 0.5, 0], ["S", "4e", 0, 0, 0.2567]], "relaxed_in": "r²SCAN+rVV10", "starting_structure": "a calculated one from the Alexandria database"}, "ground_state": {"method": "r²SCAN+rVV10", "program": "dft", "energy_above_hull_meV_per_atom": 0, "band_gap_eV": 1.12, "band_gap_with_spin_orbit_eV": 0.42, "magnetic_order": "none"}, "run_times": {"this_property": ["HSE06 single point with band energies (8 atoms, 75 k-points, bands at 4 k-points): 14 s on 16 vCPUs (AMD EPYC).", "HSE06 single point (8 atoms, 16 k-points): 8 s on 16 vCPUs (AMD EPYC).", "HSE06+SOC single point (8 atoms, 16 k-points): 18 s on 16 vCPUs (AMD EPYC).", "Together these used 11 vCPU-minutes."]}}